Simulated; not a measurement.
{"formula": "Cs3Tb2Br9", "space_group": "R-3c", "property": "band gap under pressure", "method": {"name": "r²SCAN+rVV10, from cells of slightly less and more volume with the shape and atoms relaxed, at 0 K", "program": "our DFT code", "known_error": "In our tests of r²SCAN on nine mostly stiff crystals without moments, the gap's dE/d ln V was on average 1.0 eV from the measured one and its dE/dP 7 meV per GPa, though a soft crystal's error per GPa can be many times that; none of those tests used our PAW files with 4f in the core."}, "notes": ["With 4f held in the core, the band edges are those of the other electrons, and the real crystal may have a 4f level between them.", "The remaining notes are on the crystal's structure and ground state.", "Tb is calculated as trivalent, with its 4f electrons held in the core, so their moment and levels are left out. Its PAW file is pslibrary's, regenerated with an added f projector that was set by agreement with VASP.", "The gap in r²SCAN+rVV10 is usually too narrow, but the 4f levels that are left out, above all Pr's and Tb's, can really lie inside a wide gap, and make the real one narrower still."], "values": {"gap_slope_with_pressure_meV_per_GPa": -115, "gap_slope_with_log_volume_eV": 1.87, "least_direct_gap_slope_with_log_volume_eV": 1.87, "hydrostatic_bulk_modulus_GPa": 16.3}, "structure": {"cell": {"a": 13.544, "c": 19.119}, "sites": [["Cs", "18e", 0.3375, 0, 0.25], ["Tb", "12c", 0, 0, 0.1485], ["Br", "18e", 0.8408, 0, 0.25], ["Br", "36f", 0.0067, 0.1812, 0.416]], "relaxed_in": "r²SCAN+rVV10", "starting_structure": "a measured one from the Crystallography Open Database"}, "ground_state": {"method": "r²SCAN+rVV10", "program": "our DFT code", "energy_above_hull_meV_per_atom": 0, "band_gap_eV": 4.39, "magnetic_order_without_4f_moments": "none"}, "notes_on_the_results": {"notes": ["With 2% less and more volume (steps of 0.02 in ln V), and the shape and atoms relaxed, the pressure changes by +0.35 and −0.30 GPa, which is a bulk modulus of 16.3 GPa. Each 1% of volume changes a by 0.30% and c by 0.40%.", "The r²SCAN+rVV10 gap changes by −38 meV when squeezed and by +36 meV when stretched, so dE/d ln V is 1.87 eV and dE/dP is −114.8 meV per GPa.", "The gap stays direct, so the least direct gap has nearly the same slope."]}, "run_times": {"this_property": ["Our DFT code, r²SCAN+rVV10 relaxation in a fixed cell, 5 runs (28 atoms, 50 k-points): from 15 s (1 step) to 54 s (4 steps) on 16 vCPUs (AMD EPYC), summing to 2.5 min.", "Our DFT code, r²SCAN+rVV10 single point with band energies, 3 runs (28 atoms, 3×3×3 k-mesh, bands at 22 k-points): 17 to 22 s each on 16 vCPUs (AMD EPYC), summing to 60 s.", "Together these used 57 vCPU-minutes."]}}